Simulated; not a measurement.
{"formula": "TiRhPtCu", "space_group": "F-43m", "property": "relaxed structure and formation energy", "method": {"name": "r²SCAN", "program": "dft", "known_error": "On alloys and other crystals with few anions or none in our tests, it missed measured formation enthalpies by 0.05 eV per atom and volumes by 1.5% on average. Its competing phases and elements may have used any of our builds. Put on one zero, their energies agreed within 0.13 meV per atom in nine of ten, but about one magnetic run in fifty ended in another state."}, "notes": ["A learned potential took the relaxation's first steps, and DFT finished it. No distortion of lower symmetry was looked for, except any that an order of spins or orbitals brings, so the crystal may be unstable against one.", "The values with spin–orbit coupling rest on a further run, with no atom moved. All the others leave it out.", "The hull is built from a list of measured and predicted phases of these elements, in the same method. Most of those were relaxed by a learned potential and then loosely by DFT, which in a few left the potential's cell as it was.", "In our tests the cohesive energies of 22 transition metals missed by 0.4 eV per atom on average, and a compound carries its elements' errors in proportion.", "The states at the Fermi level are averaged over about 0.1 eV.", "The formation energy is relative to ω-Ti (lower in r²SCAN than its usual form), fcc Rh, fcc Pt and fcc Cu.", "Our list of phases has no other structure of this formula, so none was compared."], "structure": {"cell": {"a": 6.057}, "sites": [["Ti", "4a", 0, 0, 0], ["Rh", "4c", 0.25, 0.25, 0.25], ["Pt", "4d", 0.75, 0.75, 0.75], ["Cu", "4b", 0.5, 0.5, 0.5]], "relaxed_in": "r²SCAN", "before_relaxation": {"source": "a calculated one from the Alexandria database", "space_group": "F-43m", "cell": {"a": 6.115}, "sites": [["Ti", "4a", 0, 0, 0], ["Rh", "4c", 0.25, 0.25, 0.25], ["Pt", "4d", 0.75, 0.75, 0.75], ["Cu", "4b", 0.5, 0.5, 0.5]]}}, "values": {"formation_energy_eV_per_atom": -0.685, "energy_above_hull_meV_per_atom": 24, "cohesive_energy_eV_per_atom": 5.61, "band_gap_eV": 0.0, "states_at_fermi_level_per_eV_per_atom": 0.28, "unenhanced_sommerfeld_coefficient_mJ_per_K2_per_mol_of_atoms": 0.67, "density_g_per_cm3": 12.24, "volume_Å3_per_atom": 13.89, "magnetic_order": "none", "formation_energy_with_spin_orbit_eV_per_atom": -0.677, "band_gap_with_spin_orbit_eV": 0.0, "states_at_fermi_level_with_spin_orbit_per_eV_per_atom": 0.28, "dimensions_of_bonding": 3, "is_polar": false, "nearest_neighbours_Å": {"Rh–Cu": 2.62, "Ti–Pt": 2.62, "Ti–Rh": 2.62}, "neighbours": {"Ti": "4 Rh at 2.62 Å, 4 Pt at 2.62 Å and 6 Cu at 3.03 Å", "Rh": "4 Cu at 2.62 Å, 4 Ti at 2.62 Å and 6 Pt at 3.03 Å", "Pt": "4 Ti at 2.62 Å, 4 Cu at 2.62 Å and 6 Rh at 3.03 Å", "Cu": "4 Rh at 2.62 Å, 4 Pt at 2.62 Å and 6 Ti at 3.03 Å"}, "lowest_mixture_of_other_formulas": [{"formula": "TiPt2Cu", "space_group": "I4/mmm", "share_of_atoms": 0.4, "formation_energy_eV_per_atom": -0.822, "structure_is_from": "Alexandria"}, {"formula": "Ti2Rh3Cu", "space_group": "P-3m1", "share_of_atoms": 0.3, "formation_energy_eV_per_atom": -0.725, "structure_is_from": "Alexandria"}, {"formula": "TiRh2Pt", "space_group": "P4/mmm", "share_of_atoms": 0.2, "formation_energy_eV_per_atom": -0.817, "structure_is_from": "Alexandria"}, {"formula": "Cu", "share_of_atoms": 0.1}], "energy_above_that_mixture_meV_per_atom": 24}, "notes_on_the_results": {"notes": ["No lower state came from starting with parallel spins.", "Its electrons could fill whole bands, but these overlap the next by at least 1.17 eV."]}, "run_times": {"relaxation_and_ground_state": ["The learned potential PET-MAD, first guess at the structure, which DFT may not use (4 atoms): 11 s on 4 vCPUs (AMD EPYC).", "r²SCAN single point, 4 runs (4 atoms): from 6 s (8×8×8 k-mesh, light settings) to 9 s (8×8×8 k-mesh, spin-polarised, light settings) on 4 vCPUs (Intel Xeon), summing to 30 s.", "r²SCAN relaxation, 2 runs (4 atoms): 9 s (9×9×9 k-mesh, 5 steps) and 31 s (16×16×16 k-mesh, 4 steps) on 4 vCPUs (Intel Xeon).", "r²SCAN single point with band energies (4 atoms, 9×9×9 k-mesh, bands at 132 k-points): 12 s on 4 vCPUs (Intel Xeon).", "r²SCAN single point with density of states (4 atoms, 14×14×14 k-mesh): 15 s on 4 vCPUs (Intel Xeon).", "r²SCAN+SOC single point with density of states (4 atoms, 14×14×14 k-mesh): 22 s on 16 vCPUs (Intel Xeon).", "Together these used 13 vCPU-minutes."]}}